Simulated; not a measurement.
{"formula": "Hf3Mn8Al", "space_group": "Cm", "property": "relaxed structure and formation energy", "method": {"name": "r²SCAN", "program": "dft", "known_error": "On magnetic metals in our tests, it missed measured formation enthalpies by 0.08 eV per atom and volumes by 2% on average. Its competing phases and elements may have used any of our builds. Put on one zero, their energies agreed within 0.13 meV per atom in nine of ten, but about one magnetic run in fifty ended in another state."}, "notes": ["A learned potential took the relaxation's first steps, and DFT finished it. No distortion of lower symmetry was looked for, except any that an order of spins or orbitals brings, so the crystal may be unstable against one.", "The values with spin–orbit coupling rest on a further run, with no atom moved and the spins started along c. All the others leave it out.", "The hull is built from a list of measured and predicted phases of these elements, in the same method. Most of those were relaxed by a learned potential and then loosely by DFT, which in a few left the potential's cell as it was.", "In our tests the cohesive energies of 22 transition metals missed by 0.4 eV per atom on average, and a compound carries its elements' errors in proportion.", "The states at the Fermi level are averaged over about 0.1 eV.", "A label such as Hf1 counts that element's sites, in the structure's order.", "The formation energy is relative to hcp Hf, antiferromagnetic δ-Mn (lower in r²SCAN than its usual form) and fcc Al.", "A non-collinear magnetic order, of which none was calculated, may be lower.", "r²SCAN can give a metal moments that are too large, or that the real one lacks, and can choose the wrong order.", "r²SCAN's large moments on Mn made several metals' volumes over 5% too large in our tests."], "structure": {"cell": {"a": 8.606, "b": 5.183, "c": 8.718, "beta": 108.18}, "sites": [["Hf", "2a", 0, 0, 0], ["Hf", "2a", 0.1228, 0, 0.3744], ["Hf", "2a", 0.5019, 0, 0.5053], ["Mn", "2a", 0.0424, 0, 0.6849], ["Mn", "2a", 0.3127, 0, 0.9334], ["Mn", "2a", 0.5477, 0, 0.1837], ["Mn", "2a", 0.8056, 0, 0.435], ["Mn", "4b", 0.2967, 0.25, 0.6937], ["Mn", "4b", 0.2999, 0.2511, 0.1881], ["Al", "2a", 0.6304, 0, 0.8858]], "relaxed_in": "r²SCAN", "before_relaxation": {"source": "a calculated one from the Alexandria database", "space_group": "R3m", "cell": {"a": 4.876, "c": 23.863}, "sites": [["Hf", "3a", 0, 0, 0], ["Hf", "3a", 0, 0, 0.1266], ["Hf", "3a", 0, 0, 0.5046], ["Mn", "3a", 0, 0, 0.3143], ["Mn", "3a", 0, 0, 0.8145], ["Mn", "9b", 0.1665, 0.8335, 0.8994], ["Mn", "9b", 0.1682, 0.8318, 0.3962], ["Al", "3a", 0, 0, 0.6275]]}}, "values": {"formation_energy_eV_per_atom": -0.137, "energy_above_hull_meV_per_atom": 66, "cohesive_energy_eV_per_atom": 4.18, "band_gap_eV": 0.0, "states_at_fermi_level_per_eV_per_atom": 0.69, "unenhanced_sommerfeld_coefficient_mJ_per_K2_per_mol_of_atoms": 1.62, "density_g_per_cm3": 9.01, "volume_Å3_per_atom": 15.39, "magnetic_order": "ferrimagnetic", "kind_of_order_is_decided_in_this_method": true, "net_moment_μB_per_formula_unit": 0.15, "formation_energy_with_spin_orbit_eV_per_atom": -0.139, "band_gap_with_spin_orbit_eV": 0.0, "states_at_fermi_level_with_spin_orbit_per_eV_per_atom": 0.69, "dimensions_of_bonding": 3, "is_polar": true, "nearest_neighbours_Å": {"Mn–Mn": 2.43, "Mn–Al": 2.83, "Hf–Mn": 2.86}, "neighbours": {"Hf1": "12 Mn at 2.88 to 3.01 Å, 3 Al (1 at 3.02 and 2 at 3.11 Å) and 1 Hf at 3.10 Å", "Hf2": "12 Mn at 2.86 to 3.04 Å and 4 Hf (2 at 3.10 and 2 at 3.14 Å)", "Hf3": "12 Mn at 2.86 to 3.06 Å, 3 Hf (1 at 3.10 and 2 at 3.14 Å) and 1 Al at 3.15 Å", "Mn1 and Mn5": "6 Mn at 2.43 to 2.64 Å, 4 Hf at 2.87 to 3.05 Å and 2 Al at 2.83 to 3.12 Å [icosahedron]", "Mn2": "6 Mn at 2.43 to 2.64 Å, 3 Al (1 at 2.89 and 2 at 2.99 Å) and 3 Hf (1 at 2.92 and 2 at 3.01 Å) [icosahedron]", "Mn3": "6 Mn (1 at 2.47, 4 at 2.51 and 1 at 2.59 Å), 1 Al at 2.90 Å and 5 Hf (1 at 2.95, 2 at 3.01 and 2 at 3.04 Å) [icosahedron]", "Mn4": "6 Mn at 2.48 to 2.62 Å and 6 Hf at 2.86 to 3.05 Å [icosahedron]", "Mn6": "6 Mn at 2.50 to 2.61 Å, 5 Hf at 2.86 to 3.06 Å and 1 Al at 2.89 Å [icosahedron]", "Al": "12 Mn at 2.83 to 3.12 Å and 4 Hf (1 at 3.02, 2 at 3.11 and 1 at 3.15 Å)"}, "lowest_mixture_of_other_formulas": [{"formula": "HfMn2", "space_group": "P6_3/mmc", "share_of_atoms": 0.708, "formation_energy_eV_per_atom": -0.192, "structure_is_from": "the Materials Project"}, {"formula": "Mn3Al", "space_group": "I4/mmm", "share_of_atoms": 0.25, "formation_energy_eV_per_atom": -0.186, "structure_is_from": "our own calculations"}, {"formula": "Hf2MnAl3", "space_group": "P6_3/mmc", "share_of_atoms": 0.042, "formation_energy_eV_per_atom": -0.489, "structure_is_from": "Alexandria"}], "energy_above_that_mixture_meV_per_atom": 66}, "notes_on_the_results": {"notes": ["The crystal's relaxation began in space group R3m with 12 atoms in the primitive cell, and didn't keep that symmetry.", "Another structure of this formula, one built by analogy with a form of Zr₃Mn₈Al, in space group P3m1, lies 30 meV per atom below the crystal. That structure has a formation energy of −0.167 eV per atom and 15.2 Å³ per atom, and is listed with 12 atoms in its primitive cell. On its own mesh of k-points, that structure's gap is zero in r²SCAN."]}, "run_times": {"relaxation_and_ground_state": ["The learned potential PET-OMat, first guess at the structure, which DFT may not use (12 atoms): 10 s on 4 vCPUs (AMD EPYC).", "r²SCAN single point, 5 runs (12 atoms, spin-polarised): from 81 s (196 k-points, light settings) to 4.3 min (242 k-points, light settings) on 4 vCPUs (Intel Xeon), summing to 12 min.", "r²SCAN single point (12 atoms, 242 k-points, spin-polarised, light settings): 10 min on 16 vCPUs (Intel Xeon).", "r²SCAN relaxation, 13 runs (spin-polarised): from 29 s (12 atoms, 256 k-points, 6 steps) to 3.6 min (24 atoms, 120 k-points, 6 steps) on 16 vCPUs, summing to 22 min.", "r²SCAN single point, 22 runs (12 atoms, light settings): from 18 s (242 k-points) to 2.0 min (242 k-points, spin-polarised) on 4 vCPUs, summing to 19 min.", "r²SCAN single point, 60 runs (spin-polarised): from 12 s (12 atoms, 242 k-points, light settings) to 5.8 min (24 atoms, 289 k-points) on 16 vCPUs, summing to 58 min.", "r²SCAN single point with band energies (12 atoms, 578 k-points, bands at 356 k-points, spin-polarised): 2.3 min on 16 vCPUs (Intel Xeon).", "r²SCAN single point with density of states (12 atoms, 108 k-points, 864-point k-mesh for the density of states, spin-polarised): 36 s on 16 vCPUs (Intel Xeon).", "r²SCAN+SOC single point with density of states (12 atoms, 108 k-points, 864-point k-mesh for the density of states): 2.7 min on 16 vCPUs (Intel Xeon).", "Together these used 28 vCPU-hours."]}}